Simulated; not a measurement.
{"formula": "CdGa2S4", "space_group": "I-4", "property": "Seebeck coefficient against doping and temperature", "of": {"carriers": "electrons"}, "method": {"name": "Boltzmann equation at a constant relaxation time, on HSE06's bands with spin–orbit coupling, as our own script fitted them to its levels and r²SCAN's", "program": "The DFT code and BoltzTraP2 26.3.1", "known_error": "In our only tests with gaps over 1 eV in r²SCAN, on three oxides and TiCoSb, whose gaps reach 2.2 eV, it fell short of all 14 measured coefficients, typically by a third."}, "notes": ["BoltzTraP2 interpolated the bands from 323 k-points that symmetry leaves distinct, and misses further points near the edges by about 2 meV.", "Each mass is that of one parabolic band with as many electrons and the same conductivity or Seebeck coefficient.", "The values without an axis are for grains of all orientations side by side.", "While one sign of carrier conducts, the coefficient depends on how the relaxation time changes with energy, and not on its length. The second set of values has scattering in proportion to the density of states, which in doped crystals missed measurements by more, nearly always falling short, and sometimes had the wrong sign.", "The highest power factor is sought among the dopings of 10¹⁷ to 10²¹ per cm³ that give the coefficient the carriers' own sign, and leave the Fermi level within 0.5 eV of the gap.", "Doping only moves the Fermi level in the static crystal's bands, which is crude at 10²¹ per cm³. Phonon drag and polarons are left out, and whether the crystal can be so doped or so heated isn't calculated.", "The remaining notes are on the crystal's structure and ground state.", "The gap in r²SCAN is typically 20 to 30% too narrow, by our tests."], "caution": "Some of these results are doubtful; see the notes after them.", "structure": {"cell": {"a": 5.6, "c": 10.198}, "sites": [["Cd", "2a", 0, 0, 0], ["Ga", "2b", 0, 0, 0.5], ["Ga", "2c", 0, 0.5, 0.25], ["S", "8g", 0.2332, 0.2271, 0.6354]], "relaxed_in": "r²SCAN", "starting_structure": "a measured one from the Crystallography Open Database"}, "values": {"net_doping_per_cm3": [1e+18, 1e+19, 1e+20, 1e+21], "seebeck_coefficient_microvolt_per_K": {"300 K": [-309, -133, -35, null], "600 K": [-400, -210, -70, null], "900 K": [-455, -261, -102, null]}, "seebeck_coefficient_with_scattering_by_density_of_states_microvolt_per_K": {"300 K": [-260, -95, -16, null], "600 K": [-348, -162, -35, null], "900 K": [-399, -207, -55, null]}, "seebeck_coefficient_by_axis_microvolt_per_K": {"a": {"300 K": [-309, -133, -35, null], "600 K": [-400, -210, -69, null], "900 K": [-454, -261, -101, null]}, "c": {"300 K": [-310, -133, -36, null], "600 K": [-400, -211, -70, null], "900 K": [-456, -262, -103, null]}}, "conductivity_over_relaxation_time_1e18_per_ohm_m_s": {"300 K": [0.12, 1.1, 9.5, null], "600 K": [0.11, 1.1, 9.3, null], "900 K": [0.1, 1.0, 9.1, null]}, "conductivity_over_relaxation_time_by_axis_1e18_per_ohm_m_s": {"a": {"300 K": [0.12, 1.2, 10, null], "600 K": [0.12, 1.1, 9.9, null], "900 K": [0.11, 1.1, 9.6, null]}, "c": {"300 K": [0.1, 0.97, 8.3, null], "600 K": [0.095, 0.93, 8.1, null], "900 K": [0.09, 0.89, 7.9, null]}}, "fermi_level_above_the_conduction_band_bottom_eV": {"300 K": [-0.02, 0.06, 0.3, null], "600 K": [-0.11, 0.03, 0.29, null], "900 K": [-0.22, -0.02, 0.27, null]}, "conductivity_mass_in_electron_masses": {"300 K": [0.24, 0.25, 0.3, null], "600 K": [0.26, 0.26, 0.3, null], "900 K": [0.27, 0.28, 0.31, null]}, "seebeck_mass_in_electron_masses": {"300 K": [0.24, 0.24, 0.25, null], "600 K": [0.24, 0.24, 0.26, null], "900 K": [0.25, 0.25, 0.26, null]}, "highest_power_factor_over_relaxation_time_1e10_W_per_m_K2_s": {"300 K": 2.0, "600 K": 5.4, "900 K": 9.7}, "doping_at_that_power_factor_per_cm3": {"300 K": 1e+19, "600 K": 3e+19, "900 K": 6e+19}, "seebeck_coefficient_at_that_power_factor_microvolt_per_K": {"300 K": -130, "600 K": -136, "900 K": -134}, "gap_of_these_bands_eV": 3.28}, "ground_state": {"method": "r²SCAN", "program": "dft", "energy_above_hull_meV_per_atom": 0, "magnetic_order": "none"}, "notes_on_the_results": {"notes": ["The bands are r²SCAN's, corrected by a fit to HSE06's own levels at 55 k-points. Near the edges the fit misses a point that is left out of it by about 2 meV, on average.", "The bands have a gap of 3.28 eV, against a gap of 2.71 eV in r²SCAN with spin–orbit coupling.", "Within 0.3 eV of their bottom, the conduction bands have minima at Γ (one valley).", "A null Seebeck coefficient at one doping is where the Fermi level would lie over 0.5 eV beyond the gap, which wasn't calculated.", "The remaining notes are on the crystal's structure and ground state.", "Learned potentials relaxed some other structures of this formula and put them higher, and DFT didn't calculate them, so one may still be lower."]}, "run_times": {"this_property": ["r²SCAN+SOC single point with band energies, 4 runs (7 atoms, 4×4×4 k-mesh): from 13 s (bands at 39 k-points) to 22 s (bands at 130 k-points) on 16 vCPUs (AMD EPYC), summing to 76 s.", "r²SCAN+SOC single point with band energies (7 atoms, 4×4×4 k-mesh, bands at 8 k-points): 17 s on 4 vCPUs (AMD EPYC).", "Gaussian-process model of a hybrid's correction to the bands, 3 runs: 2 s each on 4 vCPUs, summing to 6 s.", "HSE06+SOC single point with band energies, 2 runs (7 atoms, 32 k-points, light settings): 72 s (bands at 20 k-points) and 97 s (bands at 27 k-points) on 16 vCPUs (AMD EPYC).", "BoltzTraP2, band interpolation and Boltzmann transport (7 atoms, 12 bands, 323 irreducible k-points): 6 s on 4 vCPUs (AMD EPYC).", "BoltzTraP2, band interpolation and search for valleys (7 atoms, 12 bands, 323 irreducible k-points): 3 s on 4 vCPUs (AMD EPYC).", "Together these used 67 vCPU-minutes."]}}